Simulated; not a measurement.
{"formula": "Bi2Fe4O9", "space_group": "Pbam", "property": "a calculation that gave no result", "of": {"calculation": "the electrons' response", "settings": {"functional": "hse06"}}, "method": {"name": "the electrons' response in HSE06, for the crystal as relaxed in r²SCAN+U (U = 2.5 eV on Fe)", "program": "dft"}, "notes": ["The remaining notes are on the crystal's structure and ground state.", "A non-collinear magnetic order, of which none was calculated, may be lower.", "In our tests on oxides, the gap in r²SCAN with a U missed measured ones by 0.5 eV on average, and was about as often too wide as too narrow.", "r²SCAN+U can choose the wrong magnetic order, or give one to a crystal that really has none."], "caution": "The crystal's structure or ground state is in some doubt; see the notes after the results.", "structure": {"cell": {"a": 8.034, "b": 8.462, "c": 6.036}, "sites": [["Bi", "4g", 0.1795, 0.3245, 0], ["Fe", "4e", 0, 0, 0.2592], ["Fe", "4h", 0.1474, 0.6638, 0.5], ["O", "2d", 0, 0.5, 0.5], ["O", "4g", 0.1504, 0.0692, 0], ["O", "4h", 0.1339, 0.0932, 0.5], ["O", "8i", 0.1304, 0.7939, 0.2415]], "relaxed_in": "r²SCAN+U (U = 2.5 eV on Fe)", "starting_structure": "a measured one from the Crystallography Open Database"}, "ground_state": {"method": "r²SCAN+U", "program": "dft", "energy_above_hull_meV_per_atom": 0, "magnetic_order": "antiferromagnetic"}, "notes_on_the_results": {"notes": ["It was stopped before it finished.", "The remaining notes are on the crystal's structure and ground state.", "In its magnetic order, a distortion shifts atoms by up to 0.01 Å, which is averaged out in the structure that is given."]}, "run_times": {"this_calculation": ["HSE06 single point (60 atoms, 8 k-points, spin-polarised): 48 min on 16 vCPUs (AMD EPYC).", "HSE06 DFPT permittivity and Born charges with their ground state, unfinished (60 atoms, 8 k-points, spin-polarised): 5.6 h on 32 vCPUs (AMD EPYC).", "Together these used 193 vCPU-hours."]}}